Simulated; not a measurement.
{"formula": "Cs8Au4Br3Cl", "space_group": "R-3m", "property": "electric field gradients and quadrupole couplings", "method": {"name": "r²SCAN+rVV10", "program": "dft", "known_error": "These runs use's own PAW data, which differ from the ground state's."}, "notes": ["The gradients are for atoms at rest. Vzz is the tensor's principal value of largest size. A coupling is the size of eQVzz/h, for the isotope's tabulated quadrupole moment Q (Stone, IAEA, INDC(NDS)-0833, 2021). A site's number counts its element's sites in the structure's order.", "Spin–orbit coupling is left out, which can move the gradients at and beside Au. In our tests it moved some heavy elements' by next to nothing, and Bi's in Bi₂Se₃ by over half.", "The remaining notes are on the crystal's structure and ground state.", "In our tests on compounds of Rh, Ir, Pd, Pt or Au with oxygen or a halogen, the gap in r²SCAN+rVV10 was typically 30 to 50% narrower than HSE06's, which may itself be too wide."], "caution": "Some of these results are doubtful; see the notes after them.", "structure": {"cell": {"a": 10.064, "c": 25.001}, "sites": [["Cs", "6c", 0, 0, 0.2504], ["Cs", "18h", 0.1635, 0.8365, 0.5821], ["Au", "3a", 0, 0, 0], ["Au", "9e", 0.5, 0, 0], ["Br", "9d", 0.5, 0, 0.5], ["Cl", "3b", 0, 0, 0.5]], "relaxed_in": "r²SCAN+rVV10", "starting_structure": "a calculated one from the Alexandria database"}, "values": {"sites": {"Cs1": {"Vzz_1e21_V_per_m2": -0.34, "asymmetry": 0.0, "isotope": "133Cs", "quadrupole_coupling_size_MHz": 0.028, "highest_NQR_line_MHz": 0.006}, "Cs2": {"Vzz_1e21_V_per_m2": -0.34, "asymmetry": 0.46, "isotope": "133Cs", "quadrupole_coupling_size_MHz": 0.028, "highest_NQR_line_MHz": 0.006}, "Au1": {"Vzz_1e21_V_per_m2": 0.29, "asymmetry": 0.0, "Vzz_axis": "along c", "isotope": "197Au", "quadrupole_coupling_size_MHz": 3.81, "highest_NQR_line_MHz": 1.9}, "Au2": {"Vzz_1e21_V_per_m2": 0.67, "asymmetry": 0.87, "Vzz_axis": "at 46° to its shortest bond (to Cs)", "isotope": "197Au", "quadrupole_coupling_size_MHz": 8.88, "highest_NQR_line_MHz": 4.97}, "Br": {"Vzz_1e21_V_per_m2": -0.26, "asymmetry": 0.53, "isotope": "79Br", "quadrupole_coupling_size_MHz": 1.96, "highest_NQR_line_MHz": 1.02}, "Cl": {"Vzz_1e21_V_per_m2": 0.054, "asymmetry": 0.0, "isotope": "35Cl", "quadrupole_coupling_size_MHz": 0.107, "highest_NQR_line_MHz": 0.054}}}, "ground_state": {"method": "r²SCAN+rVV10", "program": "dft", "energy_above_hull_meV_per_atom": 79, "magnetic_order": "none"}, "notes_on_the_results": {"notes": ["By Löwdin's projections in the DFT code, Au1's d orbitals hold 9.84 electrons, and dxy + dx²−y² − (dxz + dyz)/2 − dz² is 0.00, with z along the axis of Vzz; Au2's d orbitals hold 9.83 electrons, and dxy + dx²−y² − (dxz + dyz)/2 − dz² is 0.00, with z along the axis of Vzz. These counts move charge from anions to cations, so they compare only between sites with like neighbours, and to about 0.03 electron. A positive imbalance makes Vzz more positive, but uneven p orbitals, which aren't counted, often outweigh it.", "The gradient at Au1 and Au2 is less sure than the known error says. Those of linear gold(I) were 11 to 38% too small, and those of square-planar gold(III) up to 1.9 mm/s off, most of all where the measured one is near zero.", "Where the asymmetry is near 1, Vzz's sign and axis say little."]}, "run_times": {"this_property": ["r²SCAN+rVV10 single point with electric field gradients (16 atoms, 4×4×4 k-mesh): 39 s on 4 vCPUs (Intel Xeon).", "r²SCAN+rVV10 single point (16 atoms, 4×4×4 k-mesh): 23 s on 16 vCPUs (Intel Xeon).", "Together these used 8.7 vCPU-minutes."]}}